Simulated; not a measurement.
{"formula": "In3(PO4)2", "space_group": "I-43d", "property": "piezoelectric response", "method": {"name": "r²SCAN, from the Berry phases and stresses of strained cells, the Born charges and the vibrations at Γ, at 0 K", "program": "dft", "known_error": "In our tests of r²SCAN on three crystals like wurtzite, d₃₃ was 2 to 20% from the measured one, and a soft crystal's coefficients, or those whose electrons' and atoms' parts largely cancel, can be much further off."}, "notes": ["The coefficients are the independent ones of one domain, in Voigt's notation, with x along a and y in the plane of a and b. e is for a held strain, and d for a free crystal.", "The remaining notes are on the crystal's structure and ground state.", "The gap in r²SCAN is typically 20 to 30% too narrow, by our tests."], "caution": "Some of these results are doubtful; see the notes after them.", "structure": {"cell": {"a": 11.165}, "sites": [["In", "24d", 0.2558, 0, 0.25], ["P", "16c", 0.0452, 0.0452, 0.0452], ["O", "16c", 0.214, 0.214, 0.214], ["O", "48e", 0.0376, 0.3812, 0.1263]], "relaxed_in": "r²SCAN", "starting_structure": "a measured one from the Crystallography Open Database"}, "values": {"largest_longitudinal_e_C_per_m2": 1.1, "largest_longitudinal_d_pC_per_N": 28.6, "largest_shear_d_pC_per_N": 49.5, "size_of_hydrostatic_d_pC_per_N": 0.0, "largest_longitudinal_g_mV_m_per_N": 111, "largest_thickness_coupling_k2_percent": 5.1, "largest_shear_thickness_coupling_k2_percent": null, "largest_clamped_film_e31f_C_per_m2": 1.49, "largest_harvesting_figure_GPa": 9.8, "e_C_per_m2": {"e14": 0.95}, "d_pC_per_N": {"d14": 49.5}, "elastic_constants_GPa": {"C11": 135, "C12": 54.9, "C44": 19.3}}, "ground_state": {"method": "r²SCAN", "program": "dft", "energy_above_hull_meV_per_atom": 0, "magnetic_order": "none"}, "notes_on_the_results": {"notes": ["The longitudinal e is largest in size along [111], at +1.10 C/m². Of that, +0.35 comes from the electrons with the atoms held, and +0.75 from the atoms' shifts, to which the vibration at 38 cm⁻¹ (94% In, by kinetic energy) gives +1.23.", "A plate's most nearly longitudinal thickness vibration has a coupling k² of up to 5.1%, with the plate's normal along [111]. Along it, the static permittivity with the cell held is 23.6, and the stiffness against stretching is 107 GPa. A shear thickness vibration's k² is too unsure to count as a result, since a small error in the forces would change it by more than a quarter.", "In a film that its substrate holds in the plane, the transverse coefficient e₃₁,f, which is the charge on its faces for a stretch in the plane, is up to 1.49 C/m² in size, with the film's normal along (x, y, z) = (0.41, 0.41, 0.81). With that normal, e₃₁,f is −1.49 C/m² for a stretch along (x, y, z) = (0.71, −0.71, 0.00), against −0.60 for one across that. Of the −1.49, −0.47 comes from the electrons with the atoms held, and −1.02 from the atoms' shifts, to which the vibration at 38 cm⁻¹ (94% In, by kinetic energy) gives −1.66. The harvesting figure e₃₁,f²/ε is up to 9.8 GPa, with the normal along (x, y, z) = (0.42, 0.42, 0.80), where the film's relative permittivity is 25.5.", "In size, the largest longitudinal d is 28.6 pC/N, along [111]. The largest voltage coefficient g of a plate with electrodes on its faces, which is d over the free crystal's permittivity, both along its normal, is 111 mV m/N, along [111]. The largest shear coefficient of any cut is 49.5 pC/N in size, with the field along [001], and the shear in the plane normal to the field. The crystal isn't polar, so an equal pressure on all sides gives no polarisation.", "Those oversensitive figures came out as follows: the shear k² 18.4%.", "The lowest vibration at Γ, at 16 cm⁻¹, is too near zero to tell whether the crystal would distort."]}, "run_times": {"this_property": ["r²SCAN DFPT Γ-point phonons, permittivity and Born charges with their ground state (52 atoms, 3×3×3 k-mesh, further k-points of its own for the field's response): 2.8 min on 16 vCPUs (AMD EPYC).", "r²SCAN single point with Berry-phase polarisation (52 atoms, 3×3×3 k-mesh): 4.0 min on 4 vCPUs (AMD EPYC).", "r²SCAN single point with Berry-phase polarisation, 2 runs (52 atoms, 3×3×3 k-mesh): 2.7 to 2.8 min each on 16 vCPUs (AMD EPYC).", "Together these used 2.5 vCPU-hours."]}}